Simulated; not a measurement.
{"formula": "BaAu2GeSe3S", "space_group": "P1", "property": "dielectric response", "method": {"name": "r²SCAN perturbation theory for the field, and r²SCAN+rVV10 finite displacements for the vibrations, at 0 K", "program": "dft", "known_error": "In our tests against measurements, in r²SCAN, electronic permittivities over 5, in transition metals' compounds, were typically 16% too high (12 crystals), and static ones under 20 in those compounds were 13% off (10, mostly measured at room temperature)."}, "notes": ["In our tests on crystals that have gaps under 1.5 eV and no Pb or Bi, the electronic permittivity was up to 40% off.", "The indices and the reflectance, at normal incidence, hold well below the gap and above the vibrations, and the polarisability is by Clausius and Mossotti's relation. A single permittivity is a mean over directions, and the single index and the reflectance follow from the mean electronic permittivity. The principal indices are listed lowest first, and the birefringence is their spread.", "Tensors have x along a and y in the plane of a and b, and a Born tensor is that of the atom at its site's listed position, with a row for each direction of the field. An element's sites are numbered in the structure's order.", "The listed frequencies are harmonic, at Γ and transverse, with each degenerate set given once. Stability away from Γ wasn't calculated.", "The static permittivity is for a cell that keeps its shape, so it leaves out any part from a piezoelectric strain.", "The values leave out spin–orbit coupling."], "caution": "Some of these results are doubtful; see the notes after them.", "structure": {"cell": {"a": 6.605, "b": 6.539, "c": 6.601, "alpha": 77.55, "beta": 59.74, "gamma": 60.65}, "sites": [["Ba", "1a", 0, 0, 0], ["Au", "1a", 0.4775, 0.3375, 0.6877], ["Au", "1a", 0.5014, 0.6854, 0.3264], ["Ge", "1a", -0.0007, 0.5015, 0.5115], ["Se", "1a", 0.3769, 0.4917, 0.1614], ["Se", "1a", 0.6251, 0.849, 0.5204], ["Se", "1a", 0.9589, 0.1625, 0.5011], ["S", "1a", 0.0226, 0.508, 0.8376]], "relaxed_in": "r²SCAN+rVV10", "starting_structure": "a calculated one from the Open Quantum Materials Database"}, "values": {"static_permittivity": 12.7, "electronic_permittivity": 7.08, "ionic_permittivity": 5.65, "refractive_index": 2.66, "principal_refractive_indices": [2.497, 2.64, 2.837], "birefringence": 0.341, "reflectance_below_the_gap": 0.206, "electronic_polarisability_Å3_per_formula_unit": 34.3, "static_permittivity_tensor": [[14.0, 1.0, 0.4], [1.0, 12.6, 2.6], [0.4, 2.6, 11.5]], "electronic_permittivity_tensor": [[8.03, 0.11, 0.08], [0.11, 6.75, 0.35], [0.08, 0.35, 6.47]], "born_charges_e": [{"site": "Ba", "mean": 2.9, "tensor": [[2.24, -0.03, -0.01], [-0.05, 3.19, -0.14], [-0.03, -0.15, 3.26]]}, {"site": "Au1", "mean": 0.46, "tensor": [[0.77, -0.14, -0.09], [-0.26, 0.25, 0.31], [-0.18, 0.29, 0.37]]}, {"site": "Au2", "mean": 0.42, "tensor": [[0.73, 0.14, 0.23], [0.2, 0.28, 0.35], [0.26, 0.32, 0.27]]}, {"site": "Ge", "mean": 2.6, "tensor": [[3.37, -0.02, 0.02], [-0.1, 2.28, -0.5], [-0.08, -0.47, 2.16]]}, {"site": "Se1", "mean": -1.54, "tensor": [[-1.73, 0.16, 0.52], [0.24, -1.43, -0.01], [0.07, -0.02, -1.45]]}, {"site": "Se2", "mean": -1.52, "tensor": [[-1.75, 0.52, 0.17], [0.04, -1.48, 0], [0.28, 0.02, -1.32]]}, {"site": "Se3", "mean": -1.55, "tensor": [[-1.62, -0.49, -0.18], [0.08, -1.65, 0], [-0.22, -0.02, -1.39]]}, {"site": "S", "mean": -1.78, "tensor": [[-2.0, -0.14, -0.66], [-0.15, -1.44, -0.02], [-0.08, 0.03, -1.91]]}], "infrared_active_frequencies_cm-1": [29, 33, 49, 59, 68, 72, 81, 99, 109, 116, 128, 135, 169, 190, 202, 214, 224, 266, 273, 311, 357], "permittivity_that_each_adds": [1.63, 1.29, 0.06, 0.24, 0.12, 0.34, 0.0, 0.24, 0.31, 0.19, 0.07, 0.15, 0.29, 0.01, 0.03, 0.02, 0.1, 0.21, 0.13, 0.06, 0.15], "other_optical_frequencies_cm-1": [], "highest_polar_longitudinal_frequency_cm-1": 369}, "ground_state": {"method": "r²SCAN+rVV10", "program": "dft", "energy_above_hull_meV_per_atom": 25, "magnetic_order": "none"}, "notes_on_the_results": {"notes": ["The least direct gap is only 0.80 eV in r²SCAN+rVV10, whose gaps are usually too narrow, so the electronic permittivity and the figures that grow with it may be too large. In our tests r²SCAN's ε∞ was 7% above measurement in GaAs, but 29% in Cu₂O, whose band edge has d states.", "Of the 5.65 that the ions add to the mean permittivity, 1.63 comes from the vibration at 29 cm⁻¹ (kinetic energy 55% Ba, 20% Se and 20% Au) and 1.29 from that at 33 cm⁻¹ (48% Ba, 25% Au and 24% Se). The polar vibrations' mean frequency, weighted by what each adds and taken over inverse squares, is 40 cm⁻¹.", "The lowest optical vibration's kinetic energy is 55% Ba, 20% Se and 20% Au, and the highest one's 71% S and 28% Ge.", "The remaining notes are on the crystal's structure and ground state.", "At its size, the gap in r²SCAN+rVV10 is typically 20 to 40% too narrow, by our tests, and can be under half the real one."]}, "run_times": {"this_property": ["r²SCAN+rVV10 finite-difference Γ-point phonons with their ground state (8 atoms, 6×6×6 k-mesh): 11 min on 16 vCPUs (Intel Xeon).", "r²SCAN DFPT permittivity and Born charges with their ground state (8 atoms, 6×6×6 k-mesh, further k-points of its own for the field's response): 2.4 min on 16 vCPUs (AMD EPYC).", "Together these used 3.5 vCPU-hours."]}}